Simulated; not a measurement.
{"material": "amorphous Y₀.₉Ca₀.₁O₁.₄₅ on GaN", "family": "amorphous insulators on GaN and silicon carbide", "design": {"channel": "GaN", "host": "Y", "guest": "Ca", "share": 0.1, "nitrogen": 0}, "what": "one periodic stack of amorphous Y₀.₉Ca₀.₁O₁.₄₅ and GaN(0001), with two interfaces", "formula": "Ca4Ga120Y38H18N120O70", "method": "Quenched from the melt with the learned potential PET-MAD, and partly relaxed in r²SCAN with the channel's inner planes held. The barriers use this stack's line-up, HSE06 edges for the channel, and dielectric-dependent PBE0 edges for the vibrating glass. The channel is two mirrored halves, whose backs are capped with hydrogen and face each other across a gap.", "check_against_measurements": {"summary": "Barriers for holes were compared with 18 photoemission values from three groups, mostly of simple oxides on GaN. A change of insulator within one group's values was 0.63 eV off, against 1.03 eV for predicting no change, but among the metal oxides alone it was hardly better than predicting no change. Barriers for electrons failed the same check (1.6 eV off, no better than no change), and oxynitrides, the interface's own dipole and the other properties are unchecked.", "properties": {"barrier for holes": {"bar": "missed, with an error in a change of 0.63 eV, where 0.5 was allowed and predicting no change gives 1.03", "least_change_taken_as_resolved": "0.65 eV"}}, "failed": {"barrier for electrons": "an error in a change of 1.63 eV, against a bar of 0.50 and 1.60 for predicting no change"}}, "known_limit": "Against 12 measured cases on GaN and SiC, ten of this method's conduction edges were within about 0.8 eV, as often high as low. MgO's was about 3 eV too low, and that of an oxide of Al and Ti 1.5 eV too high. So a change in the barrier for electrons between insulators was no better than predicting none.", "caveats": ["By our own rule, a cell is partly crystallised if its cations' strongest Bragg peak is over half a perfect crystal's. Glassy ones have 0.15 to 0.4 of it, and some lie between.", "The hybrid's gaps of these glasses can miss those of real films by about 2 eV either way. Silica's is 9.9 eV against a measured 8.9 (Afanas'ev and Stesmans, 2000), and MgO's barriers on GaN are 2.3 eV for holes and 0.1 for electrons, against a measured 1.2 and 2.8 (Supardan and colleagues, 2019)."], "quench_ps": 13.8, "partly_crystallised": false, "strongest_bragg_peak_of_the_cations": 0.279, "barriers_ev": {"electrons": 0.556, "holes": 1.771}, "r2scan_gap_at_one_k_point_ev": 2.377, "largest_force_left_ev_angstrom": 0.41, "structure_from_learned_potential": {"lattice_angstrom": [[9.567, 5.524, 0.0], [-9.567, 5.524, 0.0], [0.0, 0.0, 48.719]], "sites_fractional": [["Ga", 0.0137, 0.5077, 0.576], ["Ga", 0.1643, 0.8418, 0.5756], ["Ga", 0.9945, 0.9997, 0.5778], ["Ga", 0.1581, 0.3276, 0.5743], ["Ga", 0.335, 0.6722, 0.5751], ["Ga", 0.338, 0.1716, 0.578], ["Ga", 0.4946, 0.5035, 0.5776], ["Ga", 0.6696, 0.8331, 0.5747], ["Ga", 0.4972, 0.9962, 0.5786], ["Ga", 0.6693, 0.335, 0.5755], ["Ga", 0.8337, 0.6643, 0.575], ["Ga", 0.8301, 0.1701, 0.5739], ["N", 0.1717, 0.6779, 0.5621], ["N", 0.3369, 0.0053, 0.5638], ["N", 0.1665, 0.163, 0.5638], ["N", 0.3282, 0.4996, 0.5631], ["N", 0.5032, 0.8362, 0.5627], ["N", 0.5017, 0.3393, 0.5641], ["N", 0.6641, 0.6624, 0.5627], ["N", 0.8337, 0.003, 0.5625], ["N", 0.6587, 0.1641, 0.5628], ["N", 0.8392, 0.4989, 0.563], ["N", 0.9958, 0.8361, 0.5626], ["N", 0.9979, 0.3362, 0.5614], ["Ga", 0.1672, 0.6682, 0.5224], ["Ga", 0.3347, 0.0011, 0.5234], ["Ga", 0.1666, 0.1652, 0.5232], ["Ga", 0.3332, 0.5001, 0.5228], ["Ga", 0.5006, 0.8346, 0.5228], ["Ga", 0.4999, 0.3342, 0.5234], ["Ga", 0.6659, 0.6654, 0.5227], ["Ga", 0.8341, 0.0002, 0.5225], ["Ga", 0.6646, 0.1656, 0.5227], ["Ga", 0.8344, 0.4995, 0.5228], ["Ga", 0.9996, 0.8342, 0.5227], ["Ga", 0.9997, 0.3342, 0.5219], ["N", 0.0, 0.5, 0.5095], ["N", 0.1667, 0.8333, 0.5095], ["N", 0.0, 0.0, 0.5095], ["N", 0.1667, 0.3333, 0.5095], ["N", 0.3333, 0.6667, 0.5095], ["N", 0.3333, 0.1667, 0.5095], ["N", 0.5, 0.5, 0.5095], ["N", 0.6667, 0.8333, 0.5095], ["N", 0.5, 0.0, 0.5095], ["N", 0.6667, 0.3333, 0.5095], ["N", 0.8333, 0.6667, 0.5095], ["N", 0.8333, 0.1667, 0.5095], ["Ga", 0.0, 0.5, 0.4693], ["Ga", 0.1667, 0.8333, 0.4693], ["Ga", 0.0, 0.0, 0.4693], ["Ga", 0.1667, 0.3333, 0.4693], ["Ga", 0.3333, 0.6667, 0.4693], ["Ga", 0.3333, 0.1667, 0.4693], ["Ga", 0.5, 0.5, 0.4693], ["Ga", 0.6667, 0.8333, 0.4693], ["Ga", 0.5, 0.0, 0.4693], ["Ga", 0.6667, 0.3333, 0.4693], ["Ga", 0.8333, 0.6667, 0.4693], ["Ga", 0.8333, 0.1667, 0.4693], ["N", 0.1667, 0.6667, 0.4561], ["N", 0.3333, 1.0, 0.4561], ["N", 0.1667, 0.1667, 0.4561], ["N", 0.3333, 0.5, 0.4561], ["N", 0.5, 0.8333, 0.4561], ["N", 0.5, 0.3333, 0.4561], ["N", 0.6667, 0.6667, 0.4561], ["N", 0.8333, 1.0, 0.4561], ["N", 0.6667, 0.1667, 0.4561], ["N", 0.8333, 0.5, 0.4561], ["N", 0.0, 0.8333, 0.4561], ["N", 1.0, 0.3333, 0.4561], ["Ga", 0.1667, 0.6667, 0.416], ["Ga", 0.3333, 1.0, 0.416], ["Ga", 0.1667, 0.1667, 0.416], ["Ga", 0.3333, 0.5, 0.416], ["Ga", 0.5, 0.8333, 0.416], ["Ga", 0.5, 0.3333, 0.416], ["Ga", 0.6667, 0.6667, 0.416], ["Ga", 0.8333, 1.0, 0.416], ["Ga", 0.6667, 0.1667, 0.416], ["Ga", 0.8333, 0.5, 0.416], ["Ga", 0.0, 0.8333, 0.416], ["Ga", 1.0, 0.3333, 0.416], ["N", 0.0, 0.5, 0.4028], ["N", 0.1667, 0.8333, 0.4028], ["N", 0.0, 0.0, 0.4028], ["N", 0.1667, 0.3333, 0.4028], ["N", 0.3333, 0.6667, 0.4028], ["N", 0.3333, 0.1667, 0.4028], ["N", 0.5, 0.5, 0.4028], ["N", 0.6667, 0.8333, 0.4028], ["N", 0.5, 0.0, 0.4028], ["N", 0.6667, 0.3333, 0.4028], ["N", 0.8333, 0.6667, 0.4028], ["N", 0.8333, 0.1667, 0.4028], ["Ga", 0.0, 0.5, 0.3627], ["Ga", 0.1667, 0.8333, 0.3627], ["Ga", 0.0, 0.0, 0.3627], ["Ga", 0.1667, 0.3333, 0.3627], ["Ga", 0.3333, 0.6667, 0.3627], ["Ga", 0.3333, 0.1667, 0.3627], ["Ga", 0.5, 0.5, 0.3627], ["Ga", 0.6667, 0.8333, 0.3627], ["Ga", 0.5, 0.0, 0.3627], ["Ga", 0.6667, 0.3333, 0.3627], ["Ga", 0.8333, 0.6667, 0.3627], ["Ga", 0.8333, 0.1667, 0.3627], ["N", 0.1667, 0.6667, 0.3495], ["N", 0.3333, 1.0, 0.3495], ["N", 0.1667, 0.1667, 0.3495], ["N", 0.3333, 0.5, 0.3495], ["N", 0.5, 0.8333, 0.3495], ["N", 0.5, 0.3333, 0.3495], ["N", 0.6667, 0.6667, 0.3495], ["N", 0.8333, 1.0, 0.3495], ["N", 0.6667, 0.1667, 0.3495], ["N", 0.8333, 0.5, 0.3495], ["N", 0.0, 0.8333, 0.3495], ["N", 1.0, 0.3333, 0.3495], ["H", 0.3333, 1.0, 0.3286], ["H", 0.1667, 0.1667, 0.3286], ["H", 0.3333, 0.5, 0.3286], ["H", 0.5, 0.8333, 0.3286], ["H", 0.6667, 0.6667, 0.3286], ["H", 0.6667, 0.1667, 0.3286], ["H", 0.8333, 0.5, 0.3286], ["H", 0.0, 0.8333, 0.3286], ["H", 1.0, 0.3333, 0.3286], ["Ga", 0.0042, 0.5028, 0.001], ["Ga", 0.1663, 0.8321, 0.0071], ["Ga", 0.0033, 0.9986, 0.9994], ["Ga", 0.1619, 0.3285, 0.9989], ["Ga", 0.3355, 0.6658, 0.0008], ["Ga", 0.3446, 0.1713, 0.9974], ["Ga", 0.4984, 0.5043, 0.9983], ["Ga", 0.6748, 0.8351, 0.9963], ["Ga", 0.4975, 0.9904, 0.9998], ["Ga", 0.668, 0.3396, 0.0001], ["Ga", 0.8315, 0.6618, 0.0001], ["Ga", 0.8261, 0.1697, 0.9999], ["N", 0.1699, 0.6684, 0.015], ["N", 0.3342, 0.0009, 0.0127], ["N", 0.1723, 0.1656, 0.0115], ["N", 0.3275, 0.4944, 0.0132], ["N", 0.5072, 0.8306, 0.013], ["N", 0.5006, 0.3377, 0.0129], ["N", 0.6683, 0.6688, 0.0126], ["N", 0.8373, 0.0041, 0.0115], ["N", 0.6576, 0.1655, 0.0136], ["N", 0.836, 0.4994, 0.014], ["N", 0.9982, 0.8309, 0.0139], ["N", 0.9983, 0.332, 0.0131], ["Ga", 0.1673, 0.6654, 0.0546], ["Ga", 0.3357, 0.0027, 0.0536], ["Ga", 0.1682, 0.167, 0.0523], ["Ga", 0.3328, 0.4986, 0.0528], ["Ga", 0.502, 0.833, 0.0528], ["Ga", 0.5001, 0.3344, 0.0527], ["Ga", 0.6662, 0.6673, 0.0525], ["Ga", 0.8329, 1.0, 0.0522], ["Ga", 0.6657, 0.167, 0.0532], ["Ga", 0.8333, 0.4998, 0.0535], ["Ga", 0.9979, 0.8329, 0.0541], ["Ga", 1.0, 0.3326, 0.053], ["N", 0.0, 0.5, 0.0664], ["N", 0.1667, 0.8333, 0.0664], ["N", 0.0, 0.0, 0.0664], ["N", 0.1667, 0.3333, 0.0664], ["N", 0.3333, 0.6667, 0.0664], ["N", 0.3333, 0.1667, 0.0664], ["N", 0.5, 0.5, 0.0664], ["N", 0.6667, 0.8333, 0.0664], ["N", 0.5, 0.0, 0.0664], ["N", 0.6667, 0.3333, 0.0664], ["N", 0.8333, 0.6667, 0.0664], ["N", 0.8333, 0.1667, 0.0664], ["Ga", 0.0, 0.5, 0.1066], ["Ga", 0.1667, 0.8333, 0.1066], ["Ga", 0.0, 0.0, 0.1066], ["Ga", 0.1667, 0.3333, 0.1066], ["Ga", 0.3333, 0.6667, 0.1066], ["Ga", 0.3333, 0.1667, 0.1066], ["Ga", 0.5, 0.5, 0.1066], ["Ga", 0.6667, 0.8333, 0.1066], ["Ga", 0.5, 0.0, 0.1066], ["Ga", 0.6667, 0.3333, 0.1066], ["Ga", 0.8333, 0.6667, 0.1066], ["Ga", 0.8333, 0.1667, 0.1066], ["N", 0.1667, 0.6667, 0.1198], ["N", 0.3333, 1.0, 0.1198], ["N", 0.1667, 0.1667, 0.1198], ["N", 0.3333, 0.5, 0.1198], ["N", 0.5, 0.8333, 0.1198], ["N", 0.5, 0.3333, 0.1198], ["N", 0.6667, 0.6667, 0.1198], ["N", 0.8333, 1.0, 0.1198], ["N", 0.6667, 0.1667, 0.1198], ["N", 0.8333, 0.5, 0.1198], ["N", 0.0, 0.8333, 0.1198], ["N", 1.0, 0.3333, 0.1198], ["Ga", 0.1667, 0.6667, 0.1599], ["Ga", 0.3333, 1.0, 0.1599], ["Ga", 0.1667, 0.1667, 0.1599], ["Ga", 0.3333, 0.5, 0.1599], ["Ga", 0.5, 0.8333, 0.1599], ["Ga", 0.5, 0.3333, 0.1599], ["Ga", 0.6667, 0.6667, 0.1599], ["Ga", 0.8333, 1.0, 0.1599], ["Ga", 0.6667, 0.1667, 0.1599], ["Ga", 0.8333, 0.5, 0.1599], ["Ga", 0.0, 0.8333, 0.1599], ["Ga", 1.0, 0.3333, 0.1599], ["N", 0.0, 0.5, 0.1731], ["N", 0.1667, 0.8333, 0.1731], ["N", 0.0, 0.0, 0.1731], ["N", 0.1667, 0.3333, 0.1731], ["N", 0.3333, 0.6667, 0.1731], ["N", 0.3333, 0.1667, 0.1731], ["N", 0.5, 0.5, 0.1731], ["N", 0.6667, 0.8333, 0.1731], ["N", 0.5, 0.0, 0.1731], ["N", 0.6667, 0.3333, 0.1731], ["N", 0.8333, 0.6667, 0.1731], ["N", 0.8333, 0.1667, 0.1731], ["Ga", 0.0, 0.5, 0.2132], ["Ga", 0.1667, 0.8333, 0.2132], ["Ga", 0.0, 0.0, 0.2132], ["Ga", 0.1667, 0.3333, 0.2132], ["Ga", 0.3333, 0.6667, 0.2132], ["Ga", 0.3333, 0.1667, 0.2132], ["Ga", 0.5, 0.5, 0.2132], ["Ga", 0.6667, 0.8333, 0.2132], ["Ga", 0.5, 0.0, 0.2132], ["Ga", 0.6667, 0.3333, 0.2132], ["Ga", 0.8333, 0.6667, 0.2132], ["Ga", 0.8333, 0.1667, 0.2132], ["N", 0.1667, 0.6667, 0.2264], ["N", 0.3333, 1.0, 0.2264], ["N", 0.1667, 0.1667, 0.2264], ["N", 0.3333, 0.5, 0.2264], ["N", 0.5, 0.8333, 0.2264], ["N", 0.5, 0.3333, 0.2264], ["N", 0.6667, 0.6667, 0.2264], ["N", 0.8333, 1.0, 0.2264], ["N", 0.6667, 0.1667, 0.2264], ["N", 0.8333, 0.5, 0.2264], ["N", 0.0, 0.8333, 0.2264], ["N", 1.0, 0.3333, 0.2264], ["H", 0.3333, 1.0, 0.2473], ["H", 0.1667, 0.1667, 0.2473], ["H", 0.3333, 0.5, 0.2473], ["H", 0.5, 0.8333, 0.2473], ["H", 0.6667, 0.6667, 0.2473], ["H", 0.6667, 0.1667, 0.2473], ["H", 0.8333, 0.5, 0.2473], ["H", 0.0, 0.8333, 0.2473], ["H", 1.0, 0.3333, 0.2473], ["O", 0.6643, 0.3489, 0.9067], ["O", 0.3965, 0.728, 0.7478], ["Y", 0.6957, 0.2193, 0.874], ["Y", 0.1333, 0.048, 0.7597], ["Y", 0.6637, 0.5841, 0.7023], ["O", 0.6946, 0.9976, 0.766], ["O", 0.9986, 0.0904, 0.7283], ["Y", 0.7855, 0.5741, 0.8744], ["Y", 0.6173, 0.1444, 0.7541], ["O", 0.3196, 0.3196, 0.9095], ["O", 0.6216, 0.7243, 0.6726], ["O", 0.6688, 0.3645, 0.9622], ["Ca", 0.6193, 0.7209, 0.8512], ["Y", 0.1795, 0.5002, 0.9385], ["O", 0.6587, 0.753, 0.7262], ["Y", 0.3339, 0.0649, 0.8184], ["O", 0.8375, 0.4239, 0.8535], ["Y", 0.1862, 0.159, 0.9387], ["O", 0.3488, 0.6815, 0.6131], ["Y", 0.8823, 0.1636, 0.929], ["O", 0.8425, 0.6583, 0.963], ["O", 0.8387, 0.761, 0.8495], ["O", 0.3412, 0.217, 0.7873], ["O", 0.6149, 0.3469, 0.7327], ["O", 0.9995, 0.0661, 0.9082], ["Y", 0.6159, 0.7681, 0.7701], ["O", 0.1977, 0.1342, 0.8406], ["O", 0.7972, 0.2226, 0.7269], ["O", 0.9024, 0.6709, 0.9098], ["O", 0.8631, 0.3195, 0.6618], ["O", 0.4197, 0.5157, 0.7774], ["Y", 0.3459, 0.478, 0.8802], ["O", 0.038, 0.6512, 0.6645], ["O", 0.3357, 0.6243, 0.9067], ["O", 0.6794, 0.8134, 0.612], ["O", 0.1166, 0.6419, 0.7722], ["Ca", 0.4953, 0.7937, 0.9378], ["O", 0.129, 0.2974, 0.9602], ["O", 0.6746, 0.3374, 0.6145], ["Ca", 0.8013, 0.9573, 0.7015], ["O", 0.2408, 0.9424, 0.6699], ["O", 0.7225, 0.5395, 0.6626], ["O", 0.1631, 0.8759, 0.6128], ["O", 0.1101, 0.3685, 0.7962], ["O", 0.4422, 0.0019, 0.7304], ["O", 0.7251, 0.0148, 0.6604], ["Y", 0.4454, 0.6818, 0.706], ["O", 0.1232, 0.3085, 0.6114], ["Y", 0.8854, 0.5015, 0.6362], ["Y", 0.2802, 0.3492, 0.8159], ["O", 0.166, 0.2546, 0.6626], ["O", 0.7065, 0.8502, 0.958], ["Y", 0.9574, 0.3559, 0.828], ["O", 0.4913, 0.5226, 0.9617], ["Y", 0.0468, 0.7992, 0.6935], ["O", 0.9773, 0.998, 0.617], ["O", 0.7857, 0.1874, 0.964], ["O", 0.0248, 0.979, 0.9622], ["O", 0.5922, 0.5754, 0.892], ["O", 0.9901, 0.0673, 0.7874], ["Y", 0.5291, 0.4262, 0.9291], ["O", 0.1124, 0.8565, 0.7373], ["O", 0.8677, 0.5995, 0.7166], ["Y", 0.2706, 0.4786, 0.6343], ["O", 0.3396, 0.672, 0.6668], ["O", 0.949, 0.9024, 0.6736], ["Y", 0.1731, 0.2744, 0.7073], ["Y", 0.9123, 0.8719, 0.8103], ["Y", 0.5862, 0.1579, 0.943], ["Y", 0.7819, 0.3635, 0.7], ["Y", 0.6559, 0.1539, 0.6407], ["O", 0.8165, 0.1803, 0.6108], ["O", 0.6802, 0.8535, 0.814], ["Y", 0.9476, 0.6683, 0.7584], ["O", 0.5721, 0.2454, 0.6716], ["O", 0.1415, 0.9099, 0.7942], ["Y", 0.5409, 0.8179, 0.6403], ["O", 0.3228, 0.6626, 0.9644], ["O", 0.4798, 0.9647, 0.9627], ["Y", 0.6593, 0.0438, 0.8132], ["O", 0.374, 0.1799, 0.9588], ["O", 0.5326, 0.1012, 0.8437], ["O", 0.8414, 0.1496, 0.8486], ["O", 0.4379, 0.5182, 0.8397], ["Y", 0.949, 0.167, 0.6399], ["O", 0.1114, 0.3826, 0.7349], ["O", 0.4625, 0.4965, 0.6166], ["Y", 0.4475, 0.3654, 0.7524], ["Y", 0.9289, 0.1941, 0.7613], ["Y", 0.8655, 0.494, 0.9371], ["Y", 0.2996, 0.857, 0.7607], ["Y", 0.8036, 0.7714, 0.6406], ["O", 0.3555, 0.1903, 0.6166], ["Y", 0.2265, 0.5276, 0.7656], ["O", 0.8066, 0.7268, 0.7777], ["O", 0.8425, 0.6491, 0.6122], ["O", 0.141, 0.3526, 0.8543], ["Y", 0.5339, 0.3713, 0.6387], ["Y", 0.0343, 0.1371, 0.8646], ["O", 0.4243, 0.4755, 0.7114], ["Ca", 0.3959, 0.1099, 0.6998], ["O", 0.4594, 0.0079, 0.7894], ["O", 0.0672, 0.5437, 0.6133], ["O", 0.03, 0.5288, 0.9643], ["O", 0.493, 0.9728, 0.6177], ["Y", 0.1719, 0.0426, 0.6388], ["O", 0.2877, 0.1914, 0.7288], ["O", 0.6766, 0.0856, 0.91], ["Y", 0.2208, 0.7574, 0.639], ["O", 0.9676, 0.3731, 0.9162], ["O", 0.8025, 0.2461, 0.7934], ["Y", 0.8656, 0.8183, 0.9363]]}, "structure_after_r2scan": {"lattice_angstrom": [[9.567, 5.524, 0.0], [-9.567, 5.524, 0.0], [0.0, 0.0, 48.719]], "sites_fractional": [["Ga", 0.0153, 0.5092, 0.5755], ["Ga", 0.1669, 0.8416, 0.5755], ["Ga", 0.9975, 0.0013, 0.5777], ["Ga", 0.1621, 0.331, 0.5747], ["Ga", 0.3373, 0.671, 0.5754], ["Ga", 0.3401, 0.1724, 0.5781], ["Ga", 0.4986, 0.5035, 0.5774], ["Ga", 0.6717, 0.8337, 0.5745], ["Ga", 0.5002, 0.9966, 0.5785], ["Ga", 0.6712, 0.3345, 0.5755], ["Ga", 0.835, 0.6645, 0.5753], ["Ga", 0.8333, 0.1715, 0.5741], ["N", 0.1753, 0.6787, 0.562], ["N", 0.3392, 0.006, 0.5639], ["N", 0.1689, 0.1651, 0.564], ["N", 0.3321, 0.5002, 0.563], ["N", 0.5049, 0.8359, 0.5628], ["N", 0.5042, 0.3389, 0.564], ["N", 0.6666, 0.6633, 0.5625], ["N", 0.8363, 0.0042, 0.5625], ["N", 0.6618, 0.1644, 0.5628], ["N", 0.8403, 0.4995, 0.5629], ["N", 0.9979, 0.8364, 0.5629], ["N", 0.001, 0.3377, 0.5614], ["Ga", 0.168, 0.6685, 0.5224], ["Ga", 0.335, 0.0014, 0.5235], ["Ga", 0.167, 0.1657, 0.5234], ["Ga", 0.3335, 0.5002, 0.5228], ["Ga", 0.5006, 0.8344, 0.5228], ["Ga", 0.5002, 0.3341, 0.5233], ["Ga", 0.6662, 0.6655, 0.5227], ["Ga", 0.8344, 0.0006, 0.5226], ["Ga", 0.6649, 0.1657, 0.5228], ["Ga", 0.8345, 0.4997, 0.5228], ["Ga", 0.9997, 0.8342, 0.5228], ["Ga", 0.0002, 0.3343, 0.5221], ["N", 0.0, 0.5, 0.5095], ["N", 0.1667, 0.8333, 0.5095], ["N", 0.0, 0.0, 0.5095], ["N", 0.1667, 0.3333, 0.5095], ["N", 0.3333, 0.6667, 0.5095], ["N", 0.3333, 0.1667, 0.5095], ["N", 0.5, 0.5, 0.5095], ["N", 0.6667, 0.8333, 0.5095], ["N", 0.5, 0.0, 0.5095], ["N", 0.6667, 0.3333, 0.5095], ["N", 0.8333, 0.6667, 0.5095], ["N", 0.8333, 0.1667, 0.5095], ["Ga", 0.0, 0.5, 0.4693], ["Ga", 0.1667, 0.8333, 0.4693], ["Ga", 0.0, 0.0, 0.4693], ["Ga", 0.1667, 0.3333, 0.4693], ["Ga", 0.3333, 0.6667, 0.4693], ["Ga", 0.3333, 0.1667, 0.4693], ["Ga", 0.5, 0.5, 0.4693], ["Ga", 0.6667, 0.8333, 0.4693], ["Ga", 0.5, 0.0, 0.4693], ["Ga", 0.6667, 0.3333, 0.4693], ["Ga", 0.8333, 0.6667, 0.4693], ["Ga", 0.8333, 0.1667, 0.4693], ["N", 0.1667, 0.6667, 0.4561], ["N", 0.3333, 1.0, 0.4561], ["N", 0.1667, 0.1667, 0.4561], ["N", 0.3333, 0.5, 0.4561], ["N", 0.5, 0.8333, 0.4561], ["N", 0.5, 0.3333, 0.4561], ["N", 0.6667, 0.6667, 0.4561], ["N", 0.8333, 1.0, 0.4561], ["N", 0.6667, 0.1667, 0.4561], ["N", 0.8333, 0.5, 0.4561], ["N", 0.0, 0.8333, 0.4561], ["N", 1.0, 0.3333, 0.4561], ["Ga", 0.1667, 0.6667, 0.416], ["Ga", 0.3333, 1.0, 0.416], ["Ga", 0.1667, 0.1667, 0.416], ["Ga", 0.3333, 0.5, 0.416], ["Ga", 0.5, 0.8333, 0.416], ["Ga", 0.5, 0.3333, 0.416], ["Ga", 0.6667, 0.6667, 0.416], ["Ga", 0.8333, 1.0, 0.416], ["Ga", 0.6667, 0.1667, 0.416], ["Ga", 0.8333, 0.5, 0.416], ["Ga", 0.0, 0.8333, 0.416], ["Ga", 1.0, 0.3333, 0.416], ["N", 0.0, 0.5, 0.4028], ["N", 0.1667, 0.8333, 0.4028], ["N", 0.0, 0.0, 0.4028], ["N", 0.1667, 0.3333, 0.4028], ["N", 0.3333, 0.6667, 0.4028], ["N", 0.3333, 0.1667, 0.4028], ["N", 0.5, 0.5, 0.4028], ["N", 0.6667, 0.8333, 0.4028], ["N", 0.5, 0.0, 0.4028], ["N", 0.6667, 0.3333, 0.4028], ["N", 0.8333, 0.6667, 0.4028], ["N", 0.8333, 0.1667, 0.4028], ["Ga", 0.0, 0.5, 0.3627], ["Ga", 0.1667, 0.8333, 0.3627], ["Ga", 0.0, 0.0, 0.3627], ["Ga", 0.1667, 0.3333, 0.3627], ["Ga", 0.3333, 0.6667, 0.3627], ["Ga", 0.3333, 0.1667, 0.3627], ["Ga", 0.5, 0.5, 0.3627], ["Ga", 0.6667, 0.8333, 0.3627], ["Ga", 0.5, 0.0, 0.3627], ["Ga", 0.6667, 0.3333, 0.3627], ["Ga", 0.8333, 0.6667, 0.3627], ["Ga", 0.8333, 0.1667, 0.3627], ["N", 0.1667, 0.6667, 0.3495], ["N", 0.3333, 1.0, 0.3495], ["N", 0.1667, 0.1667, 0.3495], ["N", 0.3333, 0.5, 0.3495], ["N", 0.5, 0.8333, 0.3495], ["N", 0.5, 0.3333, 0.3495], ["N", 0.6667, 0.6667, 0.3495], ["N", 0.8333, 1.0, 0.3495], ["N", 0.6667, 0.1667, 0.3495], ["N", 0.8333, 0.5, 0.3495], ["N", 0.0, 0.8333, 0.3495], ["N", 1.0, 0.3333, 0.3495], ["H", 0.3333, 1.0, 0.3286], ["H", 0.1667, 0.1667, 0.3286], ["H", 0.3333, 0.5, 0.3286], ["H", 0.5, 0.8333, 0.3286], ["H", 0.6667, 0.6667, 0.3286], ["H", 0.6667, 0.1667, 0.3286], ["H", 0.8333, 0.5, 0.3286], ["H", 0.0, 0.8333, 0.3286], ["H", 1.0, 0.3333, 0.3286], ["Ga", 0.0023, 0.5029, 0.0006], ["Ga", 0.1648, 0.8327, 0.0067], ["Ga", 0.0012, 0.9978, 0.0003], ["Ga", 0.1596, 0.3277, 0.9992], ["Ga", 0.3331, 0.6644, 1.0], ["Ga", 0.3416, 0.1713, 0.9975], ["Ga", 0.4985, 0.5036, 0.9972], ["Ga", 0.6714, 0.8346, 0.9964], ["Ga", 0.4943, 0.9891, 0.0], ["Ga", 0.6661, 0.3386, 0.0006], ["Ga", 0.8317, 0.662, 0.0007], ["Ga", 0.8233, 0.1691, 0.0007], ["N", 0.1689, 0.6685, 0.0144], ["N", 0.3322, 0.0015, 0.0128], ["N", 0.1706, 0.1658, 0.0118], ["N", 0.3277, 0.4941, 0.0125], ["N", 0.5039, 0.8291, 0.0128], ["N", 0.4988, 0.3376, 0.0127], ["N", 0.6668, 0.6682, 0.0122], ["N", 0.8347, 0.0034, 0.0118], ["N", 0.6547, 0.1643, 0.014], ["N", 0.8349, 0.4987, 0.0141], ["N", 0.9974, 0.831, 0.0144], ["N", 0.9967, 0.3322, 0.0131], ["Ga", 0.1672, 0.6654, 0.0542], ["Ga", 0.3353, 0.0027, 0.0536], ["Ga", 0.1681, 0.1673, 0.0524], ["Ga", 0.333, 0.4986, 0.0525], ["Ga", 0.5015, 0.8326, 0.0527], ["Ga", 0.4997, 0.3346, 0.0526], ["Ga", 0.6656, 0.667, 0.0523], ["Ga", 0.8324, 0.9998, 0.0524], ["Ga", 0.6649, 0.1668, 0.0534], ["Ga", 0.8333, 0.4996, 0.0536], ["Ga", 0.998, 0.8328, 0.0543], ["Ga", 0.9999, 0.333, 0.0531], ["N", 0.0, 0.5, 0.0664], ["N", 0.1667, 0.8333, 0.0664], ["N", 0.0, 0.0, 0.0664], ["N", 0.1667, 0.3333, 0.0664], ["N", 0.3333, 0.6667, 0.0664], ["N", 0.3333, 0.1667, 0.0664], ["N", 0.5, 0.5, 0.0664], ["N", 0.6667, 0.8333, 0.0664], ["N", 0.5, 0.0, 0.0664], ["N", 0.6667, 0.3333, 0.0664], ["N", 0.8333, 0.6667, 0.0664], ["N", 0.8333, 0.1667, 0.0664], ["Ga", 0.0, 0.5, 0.1066], ["Ga", 0.1667, 0.8333, 0.1066], ["Ga", 0.0, 0.0, 0.1066], ["Ga", 0.1667, 0.3333, 0.1066], ["Ga", 0.3333, 0.6667, 0.1066], ["Ga", 0.3333, 0.1667, 0.1066], ["Ga", 0.5, 0.5, 0.1066], ["Ga", 0.6667, 0.8333, 0.1066], ["Ga", 0.5, 0.0, 0.1066], ["Ga", 0.6667, 0.3333, 0.1066], ["Ga", 0.8333, 0.6667, 0.1066], ["Ga", 0.8333, 0.1667, 0.1066], ["N", 0.1667, 0.6667, 0.1198], ["N", 0.3333, 1.0, 0.1198], ["N", 0.1667, 0.1667, 0.1198], ["N", 0.3333, 0.5, 0.1198], ["N", 0.5, 0.8333, 0.1198], ["N", 0.5, 0.3333, 0.1198], ["N", 0.6667, 0.6667, 0.1198], ["N", 0.8333, 1.0, 0.1198], ["N", 0.6667, 0.1667, 0.1198], ["N", 0.8333, 0.5, 0.1198], ["N", 0.0, 0.8333, 0.1198], ["N", 1.0, 0.3333, 0.1198], ["Ga", 0.1667, 0.6667, 0.1599], ["Ga", 0.3333, 1.0, 0.1599], ["Ga", 0.1667, 0.1667, 0.1599], ["Ga", 0.3333, 0.5, 0.1599], ["Ga", 0.5, 0.8333, 0.1599], ["Ga", 0.5, 0.3333, 0.1599], ["Ga", 0.6667, 0.6667, 0.1599], ["Ga", 0.8333, 1.0, 0.1599], ["Ga", 0.6667, 0.1667, 0.1599], ["Ga", 0.8333, 0.5, 0.1599], ["Ga", 0.0, 0.8333, 0.1599], ["Ga", 1.0, 0.3333, 0.1599], ["N", 0.0, 0.5, 0.1731], ["N", 0.1667, 0.8333, 0.1731], ["N", 0.0, 0.0, 0.1731], ["N", 0.1667, 0.3333, 0.1731], ["N", 0.3333, 0.6667, 0.1731], ["N", 0.3333, 0.1667, 0.1731], ["N", 0.5, 0.5, 0.1731], ["N", 0.6667, 0.8333, 0.1731], ["N", 0.5, 0.0, 0.1731], ["N", 0.6667, 0.3333, 0.1731], ["N", 0.8333, 0.6667, 0.1731], ["N", 0.8333, 0.1667, 0.1731], ["Ga", 0.0, 0.5, 0.2132], ["Ga", 0.1667, 0.8333, 0.2132], ["Ga", 0.0, 0.0, 0.2132], ["Ga", 0.1667, 0.3333, 0.2132], ["Ga", 0.3333, 0.6667, 0.2132], ["Ga", 0.3333, 0.1667, 0.2132], ["Ga", 0.5, 0.5, 0.2132], ["Ga", 0.6667, 0.8333, 0.2132], ["Ga", 0.5, 0.0, 0.2132], ["Ga", 0.6667, 0.3333, 0.2132], ["Ga", 0.8333, 0.6667, 0.2132], ["Ga", 0.8333, 0.1667, 0.2132], ["N", 0.1667, 0.6667, 0.2264], ["N", 0.3333, 1.0, 0.2264], ["N", 0.1667, 0.1667, 0.2264], ["N", 0.3333, 0.5, 0.2264], ["N", 0.5, 0.8333, 0.2264], ["N", 0.5, 0.3333, 0.2264], ["N", 0.6667, 0.6667, 0.2264], ["N", 0.8333, 1.0, 0.2264], ["N", 0.6667, 0.1667, 0.2264], ["N", 0.8333, 0.5, 0.2264], ["N", 0.0, 0.8333, 0.2264], ["N", 1.0, 0.3333, 0.2264], ["H", 0.3333, 1.0, 0.2473], ["H", 0.1667, 0.1667, 0.2473], ["H", 0.3333, 0.5, 0.2473], ["H", 0.5, 0.8333, 0.2473], ["H", 0.6667, 0.6667, 0.2473], ["H", 0.6667, 0.1667, 0.2473], ["H", 0.8333, 0.5, 0.2473], ["H", 0.0, 0.8333, 0.2473], ["H", 1.0, 0.3333, 0.2473], ["O", 0.6398, 0.3305, 0.9074], ["O", 0.4158, 0.7382, 0.7474], ["Y", 0.6735, 0.2027, 0.8751], ["Y", 0.1319, 0.0467, 0.7574], ["Y", 0.6722, 0.5871, 0.7029], ["O", 0.7219, 0.0214, 0.7649], ["O", 0.0081, 0.1053, 0.7285], ["Y", 0.7659, 0.5624, 0.8727], ["Y", 0.6422, 0.1647, 0.7539], ["O", 0.2953, 0.3127, 0.9089], ["O", 0.623, 0.7131, 0.6698], ["O", 0.6655, 0.3612, 0.9628], ["Ca", 0.5896, 0.6587, 0.8362], ["Y", 0.1692, 0.4904, 0.9378], ["O", 0.6741, 0.767, 0.7225], ["Y", 0.3415, 0.0633, 0.8161], ["O", 0.8145, 0.408, 0.855], ["Y", 0.1745, 0.1528, 0.9393], ["O", 0.3512, 0.6756, 0.6133], ["Y", 0.8652, 0.1525, 0.9306], ["O", 0.8511, 0.6612, 0.9639], ["O", 0.8229, 0.7308, 0.8429], ["O", 0.3332, 0.2177, 0.7881], ["O", 0.6203, 0.3594, 0.732], ["O", 0.9729, 0.0426, 0.9107], ["Y", 0.6545, 0.7929, 0.7675], ["O", 0.1271, 0.0697, 0.8405], ["O", 0.8359, 0.2715, 0.73], ["O", 0.8624, 0.6555, 0.9099], ["O", 0.8684, 0.3194, 0.6621], ["O", 0.4891, 0.5604, 0.7735], ["Y", 0.3228, 0.4658, 0.8771], ["O", 0.0401, 0.6432, 0.665], ["O", 0.3194, 0.6115, 0.9053], ["O", 0.6837, 0.8156, 0.6115], ["O", 0.1492, 0.6569, 0.7704], ["Ca", 0.4842, 0.7943, 0.9365], ["O", 0.122, 0.2926, 0.9607], ["O", 0.6764, 0.3338, 0.6145], ["Ca", 0.8205, 0.9674, 0.7005], ["O", 0.2477, 0.9375, 0.6695], ["O", 0.731, 0.53, 0.6645], ["O", 0.1669, 0.8724, 0.6129], ["O", 0.0991, 0.3806, 0.7984], ["O", 0.4763, 0.0164, 0.7283], ["O", 0.7361, 0.0126, 0.6598], ["Y", 0.4547, 0.6837, 0.7063], ["O", 0.1337, 0.322, 0.6119], ["Y", 0.8864, 0.4992, 0.6358], ["Y", 0.2062, 0.28, 0.8168], ["O", 0.1769, 0.267, 0.6634], ["O", 0.6962, 0.8485, 0.958], ["Y", 0.9406, 0.3479, 0.8306], ["O", 0.4957, 0.517, 0.9602], ["Y", 0.0542, 0.7969, 0.6929], ["O", 0.9853, 0.0032, 0.6168], ["O", 0.7744, 0.1806, 0.9651], ["O", 0.0189, 0.9755, 0.9633], ["O", 0.558, 0.5397, 0.8834], ["O", 0.0221, 0.0957, 0.7896], ["Y", 0.5101, 0.4173, 0.9256], ["O", 0.1362, 0.8654, 0.7353], ["O", 0.8812, 0.6109, 0.7178], ["Y", 0.2887, 0.4771, 0.6364], ["O", 0.3459, 0.6727, 0.6672], ["O", 0.9596, 0.9039, 0.673], ["Y", 0.191, 0.2865, 0.7085], ["Y", 0.9616, 0.8903, 0.8128], ["Y", 0.5737, 0.1552, 0.9438], ["Y", 0.7928, 0.3803, 0.6993], ["Y", 0.6642, 0.1521, 0.6414], ["O", 0.8269, 0.187, 0.6109], ["O", 0.6451, 0.8418, 0.8119], ["Y", 0.9764, 0.6837, 0.7588], ["O", 0.5756, 0.2409, 0.6712], ["O", 0.1532, 0.9072, 0.7929], ["Y", 0.5445, 0.8167, 0.6402], ["O", 0.319, 0.6523, 0.9634], ["O", 0.4667, 0.9595, 0.963], ["Y", 0.6531, 0.0397, 0.8131], ["O", 0.3658, 0.1789, 0.9583], ["O", 0.5174, 0.0916, 0.8432], ["O", 0.815, 0.1352, 0.8498], ["O", 0.3729, 0.4788, 0.8331], ["Y", 0.9617, 0.176, 0.6398], ["O", 0.1751, 0.3924, 0.7437], ["O", 0.4729, 0.4949, 0.6162], ["Y", 0.452, 0.3718, 0.7529], ["Y", 0.9527, 0.2214, 0.7635], ["Y", 0.8535, 0.4892, 0.9376], ["Y", 0.3248, 0.8687, 0.7573], ["Y", 0.8073, 0.7753, 0.6404], ["O", 0.3567, 0.1905, 0.6167], ["Y", 0.2717, 0.5505, 0.7736], ["O", 0.8617, 0.7831, 0.7743], ["O", 0.8378, 0.6459, 0.6125], ["O", 0.1057, 0.3139, 0.8561], ["Y", 0.5398, 0.3683, 0.6394], ["Y", 0.9876, 0.1035, 0.8677], ["O", 0.4357, 0.4776, 0.7099], ["Ca", 0.4025, 0.1086, 0.6996], ["O", 0.4699, 0.0248, 0.7873], ["O", 0.0659, 0.5519, 0.6123], ["O", 0.0235, 0.5246, 0.9636], ["O", 0.5021, 0.9743, 0.6172], ["Y", 0.1768, 0.036, 0.6389], ["O", 0.2944, 0.1892, 0.7282], ["O", 0.6599, 0.0736, 0.9114], ["Y", 0.2208, 0.7477, 0.6388], ["O", 0.9513, 0.3607, 0.9166], ["O", 0.8008, 0.2508, 0.795], ["Y", 0.8558, 0.8154, 0.9378]]}, "definitions": "The barrier for holes is the channel's valence edge less the insulator's, and that for electrons is the insulator's conduction edge less the channel's. By our own rule, the glass's valence edge passes over one filled level for every 20 anions, which in oxides usually puts it 0.2 to 0.7 eV under the highest, and with nitrogen can put it further. Its conduction edge passes over up to as many empty levels that are spread over fewer than ten atoms.", "run_times": ["r²SCAN and HSE06 on the channel's crystal (4 atoms): 11 s on 16 vCPUs (Intel Xeon).", "melt, quench and vibrations of the glass with PET-MAD, 6 runs (98 atoms): 1,443 to 2,080 s each on 4 vCPUs (AMD EPYC).", "r²SCAN relaxation of the glass in the DFT code, 6 runs (98 atoms): 178 to 761 s each on 16 vCPUs (Intel Xeon).", "levels of the glass in the DFT code, once with HSE06 and twice with dielectric-dependent PBE0, 6 runs (98 atoms): 370 to 592 s each on 16 vCPUs (Intel Xeon).", "melt and quench of the insulator on the channel with PET-MAD, 10 runs (280 atoms): 638 to 1,789 s each on 16 vCPUs (AMD EPYC, Intel Xeon).", "r²SCAN relaxation of the stack in the DFT code, 10 runs (370 atoms): 399 to 943 s each on 16 vCPUs (Intel Xeon)."]}